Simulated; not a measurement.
{"formula": "KPb2Cl5", "space_group": "P2_1/c", "property": "the electronic and static permittivities, Born charges and optical vibrations at Γ", "method": {"name": "the dielectric response, starting from the crystal as relaxed in r²SCAN", "program": "our DFT code", "run_in": "r²SCAN", "as_run": ["Our DFT code calculated the response to a field and the vibrations at Γ by perturbation theory in r²SCAN, for the relaxed crystal."], "by_quantity": ["birefringence: r²SCAN, of the electrons alone, at long wavelengths; in size", "refractive index: r²SCAN, of the electrons alone, at long wavelengths"], "in_general": "Perturbation theory gives the electronic permittivity and, except in most magnets, the Born charges. Where it can't take the ground state's functional, another stands in. Harmonic vibrations give the ions' part. Against measurements, r²SCAN's electronic permittivity was typically 5% off (HSE06's 2%), at worst 31% high or 66% low, and the top frequency 3%. Across 120 crystals, r²SCAN's static permittivity was typically 4% off below 20, and 21% above. Our DFT code gives the electrons' response and force constants. A repeat uses VASP. Our own scripts take slopes where runs give only forces or Berry phases, impose symmetry and sum rules, find the modes, and apply Gonze and Lee's formulas."}, "notes": ["Our DFT code calculated the response to a field and the vibrations at Γ by perturbation theory in r²SCAN, for the relaxed crystal."], "structure": {"cell": {"a": 8.863, "b": 7.992, "c": 12.565, "beta": 90.04}, "sites": [["K", "4e", 0.0098, 0.0478, 0.329], ["Pb", "4e", 0.2446, 0.5671, 0.4942], ["Pb", "4e", 0.5103, 0.002, 0.3249], ["Cl", "4e", 0.0409, 0.1764, 0.0833], ["Cl", "4e", 0.265, 0.6895, 0.72], ["Cl", "4e", 0.2676, 0.1529, 0.8118], ["Cl", "4e", 0.2772, 0.5408, 0.9982], ["Cl", "4e", 0.4577, 0.1646, 0.0998]], "relaxed_in": "r²SCAN", "starting_structure": "a measured one from the Crystallography Open Database"}, "values": {"electronic_permittivity": 3.84, "static_permittivity": 22.3, "refractive_index": 1.959, "birefringence": 0.043, "lowest_optical_vibration_at_Γ_in_cm⁻¹": 29, "highest_vibration_at_Γ_without_the_longitudinal_shift_in_cm⁻¹": 215, "highest_vibration_at_Γ_with_the_longitudinal_shift_in_cm⁻¹": 227}, "notes_on_the_results": {"notes": ["Electronic permittivity ε∞, with the ions held: 3.81 along b, and from 3.77 to 3.94 in the plane of a and c, with a mean of 3.84. Well below the gap and above the vibrations, the mean gives a refractive index of 1.959, and the birefringence is 0.043.", "Born charges in e, as means over directions, with their range over an element's sites: K +1.33, Pb +3.28 to +3.41, Cl −1.77 to −1.52.", "Static permittivity, with the ions free and the cell held: 22.8 along b, and from 16.2 to 27.9 in the plane of a and c, with a mean of 22.3. Of the 18.5 that the ions add to the mean, 3.17 comes from the vibration at 72 cm⁻¹ (kinetic energy 51% Cl and 46% Pb), 2.18 from that at 44 cm⁻¹ (53% Pb, 30% Cl and 17% K) and 1.88 from that at 54 cm⁻¹ (68% Pb, 18% Cl and 14% K). The lowest vibration that adds 0.1 or more is at 34 cm⁻¹ (96% Pb), and adds 0.27. The polar vibrations' mean frequency, weighted by what each adds and taken over inverse squares, is 65 cm⁻¹.", "Optical vibrations at Γ, without the longitudinal shift, run from 29 to 215 cm⁻¹, and number 93. The lowest one's kinetic energy is 93% Pb, and the highest one's 99% Cl. With the field that a long polar wave brings, the highest frequency in any direction is 227 cm⁻¹, and that vibration's kinetic energy is 88% Cl."]}, "run_times": {"this_calculation": ["Our DFT code, r²SCAN DFPT Γ-point phonons, permittivity and Born charges with their ground state (32 atoms, 12 k-points, 192-point k-mesh for the field's response in a reduced basis): 22 min on 16 vCPUs (AMD EPYC)."]}}